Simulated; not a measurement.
{"formula": "BaMgSnAs2", "space_group": "Cmc2_1", "property": "effective masses", "method": {"name": "r²SCAN+rVV10 without spin–orbit coupling or phonons, as the bare bands' conductivity masses, averaged over each edge's carriers at 300 K", "program": "The DFT code and BoltzTraP2 26.3.1", "known_error": "In our tests against HSE06 with spin–orbit coupling, r²SCAN's mean masses were 8% off for the electrons of 12 semiconductors and 13% off for the holes of nine, which were mostly too light."}, "notes": ["A carrier's mass is the harmonic mean over directions.", "The distance to the next band is the least at one k-point, among the states within 0.1 eV of the edge.", "Spin–orbit coupling on its heavy atoms can change the masses markedly.", "Coordinates of k are in the reciprocal axes of the conventional cell."], "caution": "The crystal's structure or ground state is in some doubt; see the notes after the results.", "structure": {"cell": {"a": 4.304, "b": 15.207, "c": 9.142}, "sites": [["Ba", "4a", 0, 0.18, 0], ["Mg", "4a", 0, 0.4167, 0.18], ["Sn", "4a", 0, 0.0912, 0.378], ["As", "4a", 0, 0.1809, 0.6379], ["As", "4a", 0, 0.4819, 0.4474]], "relaxed_in": "r²SCAN+rVV10", "starting_structure": "a calculated one from the Open Quantum Materials Database"}, "values": {"electron_mass_mₑ": 0.4, "electron_masses_by_direction_mₑ": {"along a": 0.15, "along b": 1.3, "along c": 2.9}, "electron_density_of_states_mass_mₑ": 1.6, "effective_density_of_conduction_states_at_300_K_per_cm3": 5.1e+19, "conduction_bottom_at": "zone-boundary point k = (0, 1, 0)", "distance_to_the_next_conduction_band_eV": 0.0, "hole_mass_mₑ": 0.59, "hole_masses_by_direction_mₑ": {"along c": 0.48, "along b": 0.58, "along a": 0.79}, "hole_density_of_states_mass_mₑ": 0.9, "effective_density_of_valence_states_at_300_K_per_cm3": 2.1e+19, "valence_top_at": "near k = (0, 0, 0.4)", "distance_to_the_next_valence_band_eV": 0.0}, "ground_state": {"method": "r²SCAN+rVV10", "program": "dft", "energy_above_hull_meV_per_atom": 59, "magnetic_order": "none"}, "notes_on_the_results": {"notes": ["The remaining notes are on the crystal's structure and ground state.", "The crystal's relaxation moved far from the starting structure.", "At its size, the gap in r²SCAN+rVV10 is typically 20 to 40% too narrow, by our tests, and can be under half the real one."]}, "run_times": {"this_property": ["r²SCAN+rVV10 single point with band energies, 6 runs (10 atoms, 80 k-points): from 12 s (bands at 52 k-points) to 24 s (bands at 320 k-points) on 16 vCPUs (AMD EPYC), summing to 2.0 min.", "r²SCAN+rVV10 single point with band energies (10 atoms, 80 k-points, bands at 1 k-point): 19 s on 4 vCPUs (AMD EPYC).", "BoltzTraP2, band interpolation and Boltzmann transport (10 atoms, 5 bands, 640 irreducible k-points): 30 s on 4 vCPUs (AMD EPYC).", "Together these used 36 vCPU-minutes."]}}